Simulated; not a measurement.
{"formula": "Ba6AgP", "space_group": "P-31c", "property": "electric field gradients and quadrupole couplings", "method": {"name": "r²SCAN", "program": "dft", "known_error": "These runs use the DFT code's usual PAW data, as the ground state did."}, "notes": ["The gradients are for atoms at rest. Vzz is the tensor's principal value of largest size. A coupling is the size of eQVzz/h, for the isotope's tabulated quadrupole moment Q (Stone, IAEA, INDC(NDS)-0833, 2021).", "The gradients are those of the magnetic state, whose order, uneven filling of the orbitals or slight distortion can give a site a gradient or an asymmetry that the structure's symmetry forbids. Where it makes a site's atoms differ, the largest is given. An NQR line leaves out the hyperfine field of that order, which would split it.", "The remaining notes are on the crystal's structure and ground state.", "r²SCAN can give a metal moments that are too large, or that the real one lacks, and can choose the wrong order."], "caution": "Some of these results are doubtful; see the notes after them.", "structure": {"cell": {"a": 8.071, "c": 15.467}, "sites": [["Ba", "12i", 0.0014, 0.3183, 0.6219], ["Ag", "2c", "1/3", "2/3", 0.25], ["P", "2b", 0, 0, 0]], "relaxed_in": "r²SCAN", "starting_structure": "a calculated one from the Alexandria database"}, "values": {"sites": {"Ba": {"Vzz_1e21_V_per_m2": -14.4, "asymmetry": 0.22, "Vzz_axis": "towards a neighbouring P", "isotope": "137Ba", "quadrupole_coupling_size_MHz": 82.4, "highest_NQR_line_MHz": 41.5}, "Ag": {"Vzz_1e21_V_per_m2": 0.02}, "P": {"Vzz_1e21_V_per_m2": -0.45, "asymmetry": 0.0}}}, "ground_state": {"method": "r²SCAN", "program": "dft", "energy_above_hull_meV_per_atom": null, "magnetic_order": "ferrimagnetic"}, "notes_on_the_results": {"notes": ["At Ag and P, a coarser mesh of k-points may change the gradient by up to a quarter, or by 0.04 × 10²¹ V/m² where it is small.", "At Ag the asymmetry comes out as 0.00. Only Vzz is given as a value, and it shows only that the gradient is near zero, since in a metal so small a one may be mostly the k-mesh's noise.", "The remaining notes are on the crystal's structure and ground state.", "We don't give the energy above the hull, which is in doubt."]}, "run_times": {"this_property": ["r²SCAN single point with electric field gradients (16 atoms, 320 k-points, spin-polarised): 3.0 min on 16 vCPUs (Intel Xeon).", "r²SCAN single point with electric field gradients on a coarser k-mesh as a check (16 atoms, 144 k-points, spin-polarised): 7.8 min on 4 vCPUs (Intel Xeon).", "Together these used 79 vCPU-minutes."]}}